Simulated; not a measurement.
{"formula": "Rb2CdCr2O8·2H2O", "space_group": "P-1", "property": "refractive index and optical absorption", "method": {"name": "r²SCAN by independent particles, moved to HSE06's gap, without excitons, local fields, phonons or spin–orbit coupling", "program": "dft", "known_error": "In our tests on 54 crystals with direct gaps over 1.2 eV, it missed the refractive index measured below the gap by 3% on average, while Abbe numbers were about a quarter too high, and absorption near the edge was often only half the measured."}, "notes": ["The chromate ion also absorbs light below this gap, by an excitation within the ion, so the gap is no edge of absorption. The onsets and the Abbe number are then too high, and the index too low.", "The onsets share the error of HSE06's gap. We have no test on chromates, and in our tests on 35 oxides of other early transition metals with wide gaps, HSE06 lay 1.0 eV above the measured edge of absorption on average.", "Coordinates of k are in the reciprocal axes of the conventional cell.", "The remaining notes are on the crystal's structure and ground state.", "In a chromate or an alkali metal's vanadate, the gap in r²SCAN can be too wide, as four were by 15 to 23% in our tests."], "structure": {"cell": {"a": 6.818, "b": 7.713, "c": 11.365, "alpha": 72.77, "beta": 75.24, "gamma": 69.06}, "sites": [["Rb", "2i", 0.2001, 0.2474, 0.0981], ["Rb", "2i", 0.2644, 0.73, 0.4215], ["Cd", "2i", 0.2489, 0.031, 0.7532], ["Cr", "2i", 0.2689, 0.2232, 0.4154], ["Cr", "2i", 0.2661, 0.7713, 0.0756], ["O", "2i", 0.0604, 0.3815, 0.3612], ["O", "2i", 0.1073, 0.8812, 0.1863], ["O", "2i", 0.1505, 0.6482, 0.0403], ["O", "2i", 0.19, 0.098, 0.5536], ["O", "2i", 0.2499, 0.7214, 0.7689], ["O", "2i", 0.2817, 0.3269, 0.7247], ["O", "2i", 0.3218, 0.9338, 0.9505], ["O", "2i", 0.393, 0.0792, 0.3183], ["O", "2i", 0.4315, 0.3286, 0.4256], ["O", "2i", 0.4901, 0.6336, 0.1248], ["H", "2i", 0.1544, 0.4347, 0.7064], ["H", "2i", 0.3154, 0.6299, 0.8386], ["H", "2i", 0.3431, 0.3481, 0.7866], ["H", "2i", 0.3588, 0.6923, 0.6955]], "relaxed_in": "r²SCAN", "starting_structure": "a calculated one from the Materials Project"}, "values": {"refractive_index_at_long_wavelengths": 1.84, "electronic_permittivity": 3.39, "refractive_index_at_589_nm": 1.9, "refractive_index_at_589_nm_by_polarisation": {"at 13° from b": 1.87, "at 33° from c": 1.9, "at 33° from a": 1.92}, "birefringence_at_long_wavelengths": 0.045, "birefringence_at_589_nm": 0.051, "abbe_number": 20, "onset_of_direct_absorption_at_1_per_μm_eV": 4.3, "onset_above_band_gap_eV": 0.17, "onset_of_direct_absorption_at_10_per_μm_eV": 4.37, "direct_absorption_at_589_nm_per_μm": 0, "efficiency_of_an_ideal_solar_cell_0.5_μm_thick_by_direct_absorption_percent": 0.0}, "ground_state": {"method": "r²SCAN", "program": "dft", "energy_above_hull_meV_per_atom": 0, "magnetic_order": "none"}, "notes_on_the_results": {"notes": ["Every transition is moved up by 1.13 eV, which makes the least direct gap 4.21 eV, as in HSE06. The band gap in HSE06 is 4.13 eV, and without phonons nothing is absorbed between the two.", "The transition across r²SCAN's least direct gap, at a point near k = (0.42, 0.23, 0.42), is weak: its Kane energy 2|p|²/m is 0.01 eV, as a mean over polarisations. The first transition at that point whose mean Kane energy is 1 eV or more lies 2.30 eV higher.", "Some polarisation reaches 1 per μm at 4.27 eV, and at 4.40 eV all of them do, a spread of 0.12 eV. The first polarisation lies at 54° from a and the last at 9° from a, 60° apart.", "Up to 11 eV, the mean ε₂, smoothed, has peaks of 4.9 at 4.7 eV, 2.8 at 6.0 eV, 5.0 at 8.1 eV and 2.6 at 9.5 eV."]}, "run_times": {"this_property": ["HSE06 single point with band energies (38 atoms, 12 k-points, bands at 7 k-points): 60 s on 16 vCPUs (AMD EPYC).", "r²SCAN single point with independent-particle optics, 2 runs (38 atoms, 40 k-points): 30 s (1 k-point for the optics, 79 empty bands) and 11 min (133 empty bands) on 16 vCPUs (AMD EPYC).", "Together these used 3.4 vCPU-hours."]}}